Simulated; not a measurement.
{"formula": "YWB4", "space_group": "Pbam", "property": "effective masses", "method": {"name": "r²SCAN without spin–orbit coupling or phonons, as the bare bands' conductivity masses, averaged over each edge's carriers at 300 K", "program": "The DFT code and BoltzTraP2 26.3.1", "known_error": "In our tests against HSE06 with spin–orbit coupling, r²SCAN's mean masses were 8% off for the electrons of 12 semiconductors and 13% off for the holes of nine, which were mostly too light."}, "notes": ["A carrier's mass is the harmonic mean over directions.", "The distance to the next band is the least at one k-point, among the states within 0.1 eV of the edge.", "Spin–orbit coupling on its heavy atoms can change the masses markedly.", "Spin–orbit coupling splits a degenerate valence top, and can make the holes' density-of-states mass lighter.", "Coordinates of k are in the reciprocal axes of the conventional cell.", "The remaining notes are on the crystal's structure and ground state.", "In an intermetallic compound, boride, carbide or silicide of a transition metal, the gap in r²SCAN can be too wide as well as too narrow."], "structure": {"cell": {"a": 6.03, "b": 11.653, "c": 3.62}, "sites": [["Y", "4g", 0.1272, 0.1494, 0], ["W", "4g", 0.1297, 0.4161, 0], ["B", "4h", 0.024, 0.693, 0.5], ["B", "4h", 0.1136, 0.5472, 0.5], ["B", "4h", 0.1341, 0.9681, 0.5], ["B", "4h", 0.214, 0.8139, 0.5]], "relaxed_in": "r²SCAN", "starting_structure": "a calculated one from the Materials Project"}, "values": {"electron_mass_mₑ": 0.52, "electron_masses_by_direction_mₑ": {"along c": 0.42, "along a": 0.5, "along b": 0.7}, "electron_density_of_states_mass_mₑ": 1.6, "effective_density_of_conduction_states_at_300_K_per_cm3": 5.2e+19, "conduction_bottom_at": "near k = (0.38, 0, 0.1)", "distance_to_the_next_conduction_band_eV": 0.06, "hole_mass_mₑ": 0.38, "hole_masses_by_direction_mₑ": {"along c": 0.16, "along a": 0.91, "along b": 2.5}, "hole_density_of_states_mass_mₑ": 1.2, "effective_density_of_valence_states_at_300_K_per_cm3": 3.3e+19, "valence_top_at": "zone-boundary point k = (0.5, 0, 0)", "distance_to_the_next_valence_band_eV": 0.0}, "ground_state": {"method": "r²SCAN", "program": "dft", "energy_above_hull_meV_per_atom": 0, "magnetic_order": "none"}, "notes_on_the_results": {"notes": ["Two bands meet at the valence top."]}, "run_times": {"this_property": ["r²SCAN single point with band energies, 6 runs (24 atoms, 135 k-points): from 9 s (bands at 50 k-points) to 24 s (bands at 320 k-points) on 16 vCPUs (AMD EPYC), summing to 95 s.", "r²SCAN single point with band energies (24 atoms, 135 k-points, bands at 1 k-point): 15 s on 4 vCPUs (AMD EPYC).", "BoltzTraP2, band interpolation and Boltzmann transport (24 atoms, 5 bands, 767 irreducible k-points): 22 s on 4 vCPUs (Intel Xeon).", "Together these used 28 vCPU-minutes."]}}